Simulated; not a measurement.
{"material": "Ni₃Sn₄ on AlP(001)", "family": "metallic compounds on III–V and II–VI semiconductors", "design": {"semiconductor": "AlP", "face": "(001)", "contact": "Ni3Sn4"}, "name": "Ni₃Sn₄ on AlP(001)", "semiconductor": "AlP", "semiconductor_face": "(001)", "contact": "Ni3Sn4", "contact_structure": "relaxed from COD 2106093", "contact_space_group": "C2/m", "spin": "none, so any magnetic order is left out", "terminating_element": null, "segregated_element": null, "method": "Periodic cells of alternating semiconductor and contact, each with two interfaces and its own orientation of the contact, which takes the strain. The learned potential PET-MAD chose each cell's endings and arrangement. Our DFT code then relaxed all but the semiconductor's middle in r²SCAN (PAW, 480 eV). A barrier joins r²SCAN's Fermi level to the bulk's HSE06 band edges through the electrostatic potential in that middle, with spin–orbit coupling in the valence edge. It and the interface energy are means of the cell's two interfaces. The interface energy is against the bulk semiconductor and the strained contact, whose strain energy is the learned potential's, at the chemical potentials given, which are in the middle of any range that is left free, and against the pure element for any added atoms. That with no reservoir has each cell at the potentials that favour it least, of those that the two crystals allow. A relaxation has settled once its forces are under 0.12 eV/Å and the next step promises under 0.03 eV, or once they are under 0.35 eV/Å and two steps have gained under 0.03 eV.", "check_against_measurements": {"summary": "This method failed its comparison with measurements on such contacts. Against 47 published barriers of cleanly laid contacts on III–V crystals, nearly all pure metals and two on an antimony-covered face, it was 0.30 eV off (root mean square), and 0.19 eV too low on average. The difference between two contacts on one crystal was 0.22 eV off, which is worse than the 0.17 eV of predicting none, though the difference between two semiconductors under one metal did beat that. These compounds, the ordered alloys and interface energies are unchecked. So these values are this method's, and aren't known to be a real contact's.", "properties": {}}, "notes": ["every interface is clean and at 0 K; the search lets the outer 3 to 4 Å of each crystal mix, which for a reactive metal can take up most or all of the contact, as that may be only 11 Å thick", "the search is short and can miss the lowest arrangement, and the barriers have no image lowering or band bending", "the k-mesh is shifted to leave out the zone's centre, so states at a band's very edge aren't sampled; a negative barrier means that the Fermi level lies in the band, and its size is rough", "VASP supplied the band edges' small steps from the k-mesh to the true extrema, and the spin–orbit shift"], "caution": "Some of these results are doubtful; see the notes after them.", "electron_barrier_eV": 0.9, "hole_barrier_eV": 1.35, "hse06_band_gap_eV": 2.26, "interface_energy_J_per_m2": 1.12, "interface_energy_with_no_reservoir_J_per_m2": 1.38, "values_are": "means over the cells", "cells_without_a_result": 0, "barrier_standard_error_eV": 0.08, "barrier_standard_error_is": "from the 0.14 eV by which such a contact's cells usually scatter", "chemical_potentials_against_the_elements_eV": {"Al": -0.75, "P": -0.75, "Ni": -0.29, "Sn": -0.21}, "cells": [{"contact_face": "(001)", "contact_strains_percent": [0.6, 0.5], "area_angstrom2": 74.9, "formula": "Al39Ni28P40Sn36", "electron_barrier_eV": 0.98, "hole_barrier_eV": 1.28, "interface_energy_J_per_m2": 1.05, "rough_electron_barriers_at_the_semiconductors_upper_and_lower_faces_from_the_field_in_its_middle_eV": [1.09, 0.86], "k_mesh": [4, 4, 1], "largest_force_eV_per_angstrom": 0.056, "relaxation_settled": true, "thickest_mixed_layer_angstrom": 0.1, "contact_atoms": 64, "contact_atoms_over_3.6_angstrom_from_the_semiconductors": 45, "structure_from_the_learned_potential": {"lattice_angstrom": [[3.869, 7.738, 0.0], [-7.738, 3.869, 0.0], [2.58, 2.173, 37.452]], "species": ["Sn", "Sn", "Sn", "Sn", "Sn", "Sn", "Ni", "Ni", "Ni", "Sn", "Sn", "Sn", "Ni", "Sn", "Ni", "Sn", "Sn", "Ni", "P", "P", "P", "P", "P", "Al", "Al", "Al", "Al", "Al", "P", "P", "P", "P", "P", "Al", "Al", "Al", "Al", "Al", "P", "P", "P", "P", "P", "Al", "Al", "Al", "Al", "Al", "P", "P", "P", "P", "P", "Al", "Al", "Al", "Al", "Al", "P", "P", "P", "P", "P", "Al", "Al", "Al", "Al", "Al", "P", "P", "P", "P", "P", "Al", "Al", "Al", "Al", "Al", "P", "P", "P", "P", "P", "Al", "Al", "Al", "Al", "Al", "P", "P", "P", "P", "P", "Al", "Al", "Al", "Ni", "Al", "Sn", "Ni", "Sn", "Sn", "Ni", "Ni", "Sn", "Sn", "Sn", "Ni", "Ni", "Ni", "Sn", "Sn", "Sn", "Sn", "Sn", "Sn", "Ni", "Ni", "Ni", "Ni", "Ni", "Ni", "Sn", "Sn", "Sn", "Sn", "Sn", "Sn", "Ni", "Ni", "Ni", "Sn", "Sn", "Sn", "Sn", "Sn", "Sn", "Ni", "Ni", "Ni", "Ni", "Ni", "Ni"], "cartesian_positions_angstrom": [[-0.415, 7.817, -15.241], [-0.445, 1.354, -15.216], [-4.278, 6.529, -15.18], [0.613, 4.709, -14.729], [-3.234, 9.857, -14.711], [-3.359, 3.395, -14.54], [-6.393, 6.377, -13.661], [-2.476, 7.682, -13.601], [1.323, 8.899, -13.598], [-1.806, 5.389, -12.847], [2.101, 6.666, -12.836], [-5.769, 4.106, -12.74], [0.607, 4.579, -12.158], [-0.784, 2.373, -12.152], [-3.301, 9.676, -12.146], [-4.622, 7.437, -12.053], [-0.611, 8.317, -11.896], [-3.369, 3.711, -11.722], [0.039, 5.95, -10.496], [-3.868, 5.501, -10.425], [-3.838, 10.437, -10.17], [-3.841, 2.246, -10.122], [-0.031, 1.111, -10.024], [-1.896, 5.792, -9.07], [1.894, 5.932, -8.982], [-5.739, 5.648, -8.926], [-1.929, 9.862, -8.818], [-1.955, 1.795, -8.768], [-5.788, 7.736, -7.719], [-1.971, 7.753, -7.657], [-1.868, 3.881, -7.595], [1.853, 7.669, -7.387], [-5.762, 3.919, -7.347], [-0.106, 7.733, -6.136], [-3.771, 3.874, -6.129], [-3.891, 7.736, -6.226], [-0.025, 0.001, -6.104], [0.056, 3.873, -6.207], [0.0, 9.673, -4.788], [-3.869, 5.804, -4.788], [-3.869, 9.673, -4.788], [0.0, 1.935, -4.788], [0.0, 5.804, -4.788], [1.935, 5.804, -3.42], [-1.935, 1.935, -3.42], [-1.935, 5.804, -3.42], [-1.935, 9.673, -3.42], [-5.804, 5.804, -3.42], [1.935, 7.738, -2.052], [-1.935, 3.869, -2.052], [-1.935, 7.738, -2.052], [-5.804, 3.869, -2.052], [1.935, 3.869, -2.052], [-3.869, 7.738, -0.684], [0.0, 0.0, -0.684], [0.0, 3.869, -0.684], [0.0, 7.738, -0.684], [-3.869, 3.869, -0.684], [-3.869, 9.673, 0.684], [0.0, 1.935, 0.684], [0.0, 5.804, 0.684], [-3.869, 1.935, 0.684], [-3.869, 5.804, 0.684], [-1.935, 5.804, 2.052], [-1.935, 9.673, 2.052], [-5.804, 5.804, 2.052], [1.935, 5.804, 2.052], [-1.935, 1.935, 2.052], [-1.935, 7.738, 3.42], [-5.804, 3.869, 3.42], [1.935, 3.869, 3.42], [1.935, 7.738, 3.42], [-1.935, 3.869, 3.42], [0.0, 3.869, 4.788], [0.0, 7.738, 4.788], [-3.869, 3.869, 4.788], [-3.869, 7.738, 4.788], [0.0, 0.0, 4.788], [-0.023, 5.819, 6.146], [-3.87, 1.931, 6.171], [-3.881, 5.796, 6.186], [-3.88, 9.677, 6.17], [0.04, 1.924, 6.132], [-1.881, 1.855, 7.479], [-1.936, 5.877, 7.53], [1.894, 5.871, 7.524], [-5.817, 5.724, 7.566], [-1.944, 9.687, 7.555], [-1.916, 3.849, 8.759], [-5.777, 7.734, 8.815], [2.034, 7.753, 8.974], [-1.869, 7.772, 8.994], [-6.013, 3.832, 9.042], [-3.882, 3.433, 10.024], [-3.875, 8.491, 10.052], [0.018, 3.83, 10.122], [-3.994, 11.007, 10.296], [0.124, 8.258, 10.346], [1.256, 6.14, 12.012], [-3.88, 2.303, 12.061], [-6.269, 3.337, 12.172], [-2.534, 4.69, 12.195], [-4.037, 9.077, 12.252], [-0.063, 3.923, 12.354], [-1.371, 1.678, 12.544], [-5.388, 6.872, 12.698], [-1.653, 8.047, 12.759], [3.098, 7.214, 13.66], [-4.656, 4.591, 13.677], [-0.832, 5.869, 13.792], [-3.846, 2.302, 14.633], [-3.952, 8.815, 14.759], [-0.022, 3.628, 14.804], [1.009, 6.983, 15.21], [-6.725, 4.405, 15.248], [-2.911, 5.675, 15.28], [-1.477, 7.927, 15.426], [-1.441, 1.455, 15.401], [-5.333, 6.65, 15.447], [0.345, 2.501, 17.078], [-3.526, 7.678, 17.072], [0.348, 8.953, 17.021], [-2.125, 9.951, 17.151], [-2.142, 3.483, 17.169], [1.73, 4.806, 17.195], [-1.097, 6.84, 17.805], [2.768, 8.114, 17.781], [-4.967, 5.547, 17.804], [-0.362, 4.614, 18.737], [-4.225, 9.771, 18.746], [-4.225, 3.318, 18.728], [0.379, 2.385, 19.668], [-3.48, 7.554, 19.686], [0.381, 8.834, 19.658], [-2.434, 10.863, 20.29], [-2.439, 4.436, 20.286], [1.404, 5.709, 20.316], [-1.059, 6.71, 20.45], [2.802, 7.989, 20.394], [-4.911, 5.412, 20.409], [-6.976, 5.141, 21.983], [-3.122, 6.454, 22.036], [0.744, 7.722, 22.017]]}, "structure_relaxed_in_r2scan": {"lattice_angstrom": [[3.869, 7.738, 0.0], [-7.738, 3.869, 0.0], [2.591, 2.162, 37.488]], "species": ["Sn", "Sn", "Sn", "Sn", "Sn", "Sn", "Ni", "Ni", "Ni", "Sn", "Sn", "Sn", "Ni", "Sn", "Ni", "Sn", "Sn", "Ni", "P", "P", "P", "P", "P", "Al", "Al", "Al", "Al", "Al", "P", "P", "P", "P", "P", "Al", "Al", "Al", "Al", "Al", "P", "P", "P", "P", "P", "Al", "Al", "Al", "Al", "Al", "P", "P", "P", "P", "P", "Al", "Al", "Al", "Al", "Al", "P", "P", "P", "P", "P", "Al", "Al", "Al", "Al", "Al", "P", "P", "P", "P", "P", "Al", "Al", "Al", "Al", "Al", "P", "P", "P", "P", "P", "Al", "Al", "Al", "Al", "Al", "P", "P", "P", "P", "P", "Al", "Al", "Al", "Ni", "Al", "Sn", "Ni", "Sn", "Sn", "Ni", "Ni", "Sn", "Sn", "Sn", "Ni", "Ni", "Ni", "Sn", "Sn", "Sn", "Sn", "Sn", "Sn", "Ni", "Ni", "Ni", "Ni", "Ni", "Ni", "Sn", "Sn", "Sn", "Sn", "Sn", "Sn", "Ni", "Ni", "Ni", "Sn", "Sn", "Sn", "Sn", "Sn", "Sn", "Ni", "Ni", "Ni", "Ni", "Ni", "Ni"], "cartesian_positions_angstrom": [[-0.428, 7.832, -15.261], [-0.448, 1.359, -15.234], [-4.285, 6.541, -15.173], [0.593, 4.709, -14.733], [-3.217, 9.859, -14.72], [-3.38, 3.386, -14.55], [-6.407, 6.38, -13.671], [-2.468, 7.69, -13.574], [1.321, 8.892, -13.625], [-1.808, 5.372, -12.861], [2.099, 6.656, -12.869], [-5.774, 4.1, -12.755], [0.602, 4.579, -12.15], [-0.774, 2.35, -12.164], [-3.33, 9.688, -12.148], [-4.628, 7.431, -12.044], [-0.564, 8.254, -11.873], [-3.386, 3.718, -11.704], [0.057, 5.934, -10.457], [-3.86, 5.519, -10.414], [-3.845, 10.445, -10.162], [-3.844, 2.222, -10.121], [-0.045, 1.111, -10.01], [-1.891, 5.789, -9.054], [1.902, 5.922, -8.96], [-5.739, 5.657, -8.922], [-1.929, 9.847, -8.819], [-1.96, 1.807, -8.756], [-5.786, 7.731, -7.698], [-1.97, 7.751, -7.648], [-1.872, 3.88, -7.586], [1.859, 7.67, -7.379], [-5.765, 3.914, -7.351], [-0.105, 7.734, -6.139], [-3.776, 3.873, -6.131], [-3.888, 7.736, -6.221], [-0.022, 0.001, -6.104], [0.051, 3.871, -6.204], [0.0, 9.673, -4.788], [-3.869, 5.804, -4.788], [-3.869, 9.673, -4.788], [0.0, 1.935, -4.788], [0.0, 5.804, -4.788], [1.935, 5.804, -3.42], [-1.935, 1.935, -3.42], [-1.935, 5.804, -3.42], [-1.935, 9.673, -3.42], [-5.804, 5.804, -3.42], [1.935, 7.738, -2.052], [-1.935, 3.869, -2.052], [-1.935, 7.738, -2.052], [-5.804, 3.869, -2.052], [1.935, 3.869, -2.052], [-3.869, 7.738, -0.684], [0.0, 0.0, -0.684], [0.0, 3.869, -0.684], [0.0, 7.738, -0.684], [-3.869, 3.869, -0.684], [-3.869, 9.673, 0.684], [0.0, 1.935, 0.684], [0.0, 5.804, 0.684], [-3.869, 1.935, 0.684], [-3.869, 5.804, 0.684], [-1.935, 5.804, 2.052], [-1.935, 9.673, 2.052], [-5.804, 5.804, 2.052], [1.935, 5.804, 2.052], [-1.935, 1.935, 2.052], [-1.935, 7.738, 3.42], [-5.804, 3.869, 3.42], [1.935, 3.869, 3.42], [1.935, 7.738, 3.42], [-1.935, 3.869, 3.42], [0.0, 3.869, 4.788], [0.0, 7.738, 4.788], [-3.869, 3.869, 4.788], [-3.869, 7.738, 4.788], [0.0, 0.0, 4.788], [-0.02, 5.816, 6.14], [-3.878, 1.934, 6.174], [-3.877, 5.798, 6.178], [-3.88, 9.679, 6.172], [0.04, 1.926, 6.121], [-1.879, 1.852, 7.469], [-1.933, 5.871, 7.528], [1.89, 5.868, 7.526], [-5.816, 5.732, 7.551], [-1.951, 9.693, 7.574], [-1.9, 3.842, 8.747], [-5.775, 7.73, 8.808], [2.008, 7.752, 8.96], [-1.874, 7.766, 8.99], [-5.99, 3.864, 9.044], [-3.865, 3.455, 10.012], [-3.883, 8.472, 10.052], [0.025, 3.854, 10.112], [-3.972, 10.979, 10.23], [0.116, 8.283, 10.337], [1.262, 6.143, 11.991], [-3.893, 2.318, 12.056], [-6.296, 3.356, 12.159], [-2.536, 4.757, 12.194], [-4.045, 9.078, 12.256], [-0.071, 3.947, 12.353], [-1.39, 1.708, 12.585], [-5.401, 6.876, 12.699], [-1.657, 8.037, 12.744], [3.088, 7.228, 13.68], [-4.67, 4.61, 13.683], [-0.84, 5.869, 13.826], [-3.848, 2.305, 14.616], [-3.941, 8.82, 14.75], [-0.027, 3.629, 14.799], [1.012, 6.974, 15.199], [-6.732, 4.402, 15.238], [-2.914, 5.664, 15.279], [-1.47, 7.924, 15.427], [-1.448, 1.459, 15.42], [-5.34, 6.636, 15.449], [0.331, 2.523, 17.1], [-3.538, 7.696, 17.075], [0.342, 8.962, 17.023], [-2.13, 9.969, 17.122], [-2.15, 3.501, 17.16], [1.72, 4.823, 17.18], [-1.103, 6.824, 17.805], [2.767, 8.103, 17.79], [-4.971, 5.537, 17.807], [-0.354, 4.605, 18.755], [-4.217, 9.757, 18.75], [-4.226, 3.298, 18.73], [0.377, 2.363, 19.685], [-3.468, 7.536, 19.702], [0.38, 8.812, 19.681], [-2.42, 10.82, 20.32], [-2.432, 4.409, 20.304], [1.416, 5.68, 20.345], [-1.038, 6.67, 20.475], [2.812, 7.94, 20.41], [-4.902, 5.36, 20.426], [-6.974, 5.138, 21.986], [-3.121, 6.458, 22.045], [0.736, 7.735, 22.05]]}}, {"contact_face": "(100)", "contact_strains_percent": [5.1, 1.2], "area_angstrom2": 89.8, "formula": "Al48Ni38P54Sn48", "electron_barrier_eV": 0.88, "hole_barrier_eV": 1.37, "interface_energy_J_per_m2": 1.2, "rough_electron_barriers_at_the_semiconductors_upper_and_lower_faces_from_the_field_in_its_middle_eV": [0.94, 0.82], "k_mesh": [6, 2, 1], "largest_force_eV_per_angstrom": 0.076, "relaxation_settled": true, "thickest_mixed_layer_angstrom": 0.0, "contact_atoms": 86, "contact_atoms_over_3.6_angstrom_from_the_semiconductors": 61, "structure_from_the_learned_potential": {"lattice_angstrom": [[3.869, 3.869, 0.0], [-11.608, 11.608, 0.0], [-5.033, 5.732, 41.005]], "species": ["Ni", "Ni", "Ni", "Ni", "Sn", "Sn", "Sn", "Sn", "Sn", "Sn", "Sn", "Sn", "Ni", "Ni", "Ni", "Ni", "Ni", "P", "P", "P", "P", "P", "P", "Al", "Al", "Al", "Al", "Al", "Al", "P", "P", "P", "P", "P", "P", "Al", "Al", "Al", "Al", "Al", "Al", "P", "P", "P", "P", "P", "P", "Al", "Al", "Al", "Al", "Al", "Al", "P", "P", "P", "P", "P", "P", "Al", "Al", "Al", "Al", "Al", "Al", "P", "P", "P", "P", "P", "P", "Al", "Al", "Al", "Al", "Al", "Al", "P", "P", "P", "P", "P", "P", "Al", "Al", "Al", "Al", "Al", "Al", "P", "P", "P", "P", "P", "P", "Al", "Al", "Al", "Al", "Al", "Al", "P", "P", "P", "P", "P", "P", "Al", "Al", "Al", "Al", "Al", "Al", "P", "P", "P", "P", "Ni", "P", "P", "Ni", "Ni", "Ni", "Sn", "Ni", "Sn", "Sn", "Sn", "Sn", "Sn", "Sn", "Sn", "Ni", "Ni", "Ni", "Ni", "Sn", "Sn", "Sn", "Sn", "Sn", "Sn", "Sn", "Sn", "Ni", "Ni", "Ni", "Ni", "Ni", "Ni", "Ni", "Ni", "Sn", "Sn", "Sn", "Sn", "Sn", "Sn", "Sn", "Sn", "Ni", "Ni", "Ni", "Ni", "Sn", "Sn", "Sn", "Sn", "Sn", "Sn", "Sn", "Sn", "Ni", "Ni", "Ni", "Ni", "Ni", "Ni", "Ni", "Ni", "Sn", "Sn", "Sn", "Sn", "Sn", "Sn", "Sn", "Sn"], "cartesian_positions_angstrom": [[-6.811, 8.992, -14.179], [-3.88, 6.196, -14.063], [-1.045, 3.163, -14.037], [-9.77, 11.806, -13.962], [-9.29, 9.331, -13.534], [-3.439, 3.7, -13.34], [3.131, 4.553, -13.368], [-6.283, 6.583, -13.358], [-5.904, 10.26, -12.256], [0.104, 3.895, -11.934], [-3.022, 7.422, -11.868], [-8.47, 12.005, -11.725], [-7.742, 7.82, -11.706], [-2.029, 2.162, -11.572], [-10.919, 11.512, -11.461], [-0.569, 7.738, -11.099], [-6.091, 12.806, -11.137], [-3.843, 9.738, -10.475], [0.057, 1.756, -10.446], [-0.033, 5.861, -10.298], [-7.851, 9.596, -10.337], [-3.87, 5.727, -10.165], [-7.735, 13.875, -10.102], [-1.885, 1.935, -8.97], [-5.802, 9.642, -8.983], [-1.976, 9.71, -8.936], [1.873, 1.96, -8.89], [-1.955, 5.791, -8.843], [-5.791, 13.523, -8.748], [1.918, 3.899, -7.55], [-5.826, 7.755, -7.55], [-1.902, 3.83, -7.54], [-1.944, 7.767, -7.538], [-5.798, 11.54, -7.518], [-9.657, 11.645, -7.504], [-3.865, 11.604, -6.151], [-7.722, 11.607, -6.138], [-3.867, 3.87, -6.17], [-3.879, 7.739, -6.165], [-0.011, 0.002, -6.156], [0.002, 3.873, -6.148], [-7.738, 9.673, -4.788], [-7.738, 13.542, -4.788], [-3.869, 5.804, -4.788], [-3.869, 9.673, -4.788], [0.0, 1.935, -4.788], [0.0, 5.804, -4.788], [-1.935, 9.673, -3.42], [-5.804, 9.673, -3.42], [1.935, 5.804, -3.42], [-1.935, 5.804, -3.42], [-5.804, 13.542, -3.42], [-9.673, 13.542, -3.42], [-5.804, 7.738, -2.052], [-5.804, 11.608, -2.052], [-1.935, 3.869, -2.052], [-1.935, 7.738, -2.052], [-9.673, 11.608, -2.052], [1.935, 3.869, -2.052], [-3.869, 3.869, -0.684], [-3.869, 7.738, -0.684], [0.0, 0.0, -0.684], [0.0, 3.869, -0.684], [-7.738, 7.738, -0.684], [-7.738, 11.608, -0.684], [-3.869, 5.804, 0.684], [-3.869, 9.673, 0.684], [0.0, 1.935, 0.684], [0.0, 5.804, 0.684], [-7.738, 9.673, 0.684], [-7.738, 13.542, 0.684], [1.935, 5.804, 2.052], [-1.935, 5.804, 2.052], [-5.804, 13.542, 2.052], [1.935, 1.935, 2.052], [-5.804, 5.804, 2.052], [-5.804, 9.673, 2.052], [-1.935, 3.869, 3.42], [-1.935, 7.738, 3.42], [-9.673, 11.608, 3.42], [1.935, 3.869, 3.42], [-5.804, 7.738, 3.42], [-5.804, 11.608, 3.42], [0.0, 0.0, 4.788], [0.0, 3.869, 4.788], [-7.738, 7.738, 4.788], [-7.738, 11.608, 4.788], [-3.869, 3.869, 4.788], [-3.869, 7.738, 4.788], [0.006, 1.925, 6.153], [0.004, 5.809, 6.145], [-7.739, 9.668, 6.168], [-7.736, 13.54, 6.161], [-3.887, 5.82, 6.163], [-3.864, 9.665, 6.167], [-1.935, 5.86, 7.5], [-1.93, 1.938, 7.511], [-9.672, 13.527, 7.524], [-5.795, 9.648, 7.534], [-5.808, 13.517, 7.537], [-1.944, 9.676, 7.562], [-1.931, 3.913, 8.816], [1.894, 3.861, 8.887], [-9.64, 11.587, 8.909], [-5.795, 11.57, 8.916], [-5.85, 7.745, 8.95], [-1.879, 7.746, 8.947], [-7.752, 15.446, 10.208], [-0.066, 3.956, 10.247], [-3.87, 7.658, 10.248], [-7.702, 11.519, 10.301], [-3.746, 3.868, 10.304], [-3.915, 11.646, 10.353], [-0.334, 1.933, 11.457], [-7.6, 13.518, 11.534], [-3.929, 9.612, 11.601], [-3.78, 5.789, 11.691], [1.817, 2.09, 11.752], [0.206, 5.829, 11.766], [-8.003, 9.68, 11.914], [-1.935, 9.371, 12.328], [-7.514, 7.602, 12.951], [-9.911, 10.232, 12.998], [-1.864, 6.874, 13.002], [2.071, 5.574, 13.093], [-5.716, 9.423, 13.395], [0.455, 3.344, 13.559], [-8.727, 12.367, 13.644], [-0.093, 0.236, 14.557], [-5.958, 6.247, 14.689], [-2.912, 3.25, 14.789], [-8.812, 8.962, 14.86], [-1.52, 7.598, 15.375], [-4.56, 10.425, 15.451], [-7.386, 13.346, 15.504], [1.348, 4.64, 15.497], [-7.0, 10.841, 16.325], [1.738, 2.158, 16.335], [-1.152, 5.144, 16.242], [-4.031, 7.968, 16.209], [-10.156, 10.617, 17.48], [-1.416, 1.929, 17.434], [-4.341, 4.823, 17.404], [-7.249, 7.663, 17.448], [-8.183, 12.55, 18.005], [0.527, 3.884, 17.956], [-2.392, 6.77, 17.928], [-5.29, 9.628, 17.97], [-7.865, 9.966, 18.697], [0.847, 1.288, 18.683], [-2.052, 4.214, 18.638], [-4.948, 7.091, 18.635], [-5.9, 11.921, 19.242], [2.787, 3.242, 19.238], [-0.115, 6.152, 19.19], [-3.005, 9.021, 19.209], [-9.059, 11.679, 20.386], [-0.374, 2.988, 20.344], [-3.281, 5.882, 20.338], [-6.162, 8.767, 20.37], [0.069, 0.509, 21.191], [-2.858, 3.407, 21.155], [-5.756, 6.298, 21.184], [-8.631, 9.2, 21.216], [-7.232, 13.499, 22.031], [1.449, 4.795, 21.983], [-1.476, 7.701, 21.997], [-4.358, 10.588, 22.04], [1.225, 1.639, 23.147], [-1.735, 4.541, 23.112], [-4.649, 7.436, 23.16], [-7.492, 10.338, 23.194], [3.162, 3.585, 23.691], [0.216, 6.488, 23.652], [-2.698, 9.353, 23.74], [-5.557, 12.282, 23.74], [-8.101, 12.643, 24.425], [0.557, 3.913, 24.35], [-2.374, 6.802, 24.392], [-5.243, 9.7, 24.466], [-10.014, 10.734, 24.953], [-1.355, 1.984, 24.873], [-4.267, 4.899, 24.936], [-7.166, 7.771, 24.97], [2.281, 2.745, 26.086], [-0.731, 5.58, 25.991], [-3.602, 8.386, 26.143], [-6.44, 11.422, 26.168]]}, "structure_relaxed_in_r2scan": {"lattice_angstrom": [[3.869, 3.869, 0.0], [-11.608, 11.608, 0.0], [-5.062, 5.745, 40.961]], "species": ["Ni", "Ni", "Ni", "Ni", "Sn", "Sn", "Sn", "Sn", "Sn", "Sn", "Sn", "Sn", "Ni", "Ni", "Ni", "Ni", "Ni", "P", "P", "P", "P", "P", "P", "Al", "Al", "Al", "Al", "Al", "Al", "P", "P", "P", "P", "P", "P", "Al", "Al", "Al", "Al", "Al", "Al", "P", "P", "P", "P", "P", "P", "Al", "Al", "Al", "Al", "Al", "Al", "P", "P", "P", "P", "P", "P", "Al", "Al", "Al", "Al", "Al", "Al", "P", "P", "P", "P", "P", "P", "Al", "Al", "Al", "Al", "Al", "Al", "P", "P", "P", "P", "P", "P", "Al", "Al", "Al", "Al", "Al", "Al", "P", "P", "P", "P", "P", "P", "Al", "Al", "Al", "Al", "Al", "Al", "P", "P", "P", "P", "P", "P", "Al", "Al", "Al", "Al", "Al", "Al", "P", "P", "P", "P", "Ni", "P", "P", "Ni", "Ni", "Ni", "Sn", "Ni", "Sn", "Sn", "Sn", "Sn", "Sn", "Sn", "Sn", "Ni", "Ni", "Ni", "Ni", "Sn", "Sn", "Sn", "Sn", "Sn", "Sn", "Sn", "Sn", "Ni", "Ni", "Ni", "Ni", "Ni", "Ni", "Ni", "Ni", "Sn", "Sn", "Sn", "Sn", "Sn", "Sn", "Sn", "Sn", "Ni", "Ni", "Ni", "Ni", "Sn", "Sn", "Sn", "Sn", "Sn", "Sn", "Sn", "Sn", "Ni", "Ni", "Ni", "Ni", "Ni", "Ni", "Ni", "Ni", "Sn", "Sn", "Sn", "Sn", "Sn", "Sn", "Sn", "Sn"], "cartesian_positions_angstrom": [[-6.782, 8.962, -14.168], [-3.872, 6.166, -14.056], [-1.022, 3.163, -14.049], [-9.738, 11.781, -13.945], [-9.26, 9.271, -13.571], [-3.412, 3.653, -13.331], [3.138, 4.543, -13.395], [-6.282, 6.563, -13.354], [-5.895, 10.259, -12.252], [0.119, 3.899, -11.949], [-3.001, 7.436, -11.865], [-8.474, 11.953, -11.693], [-7.719, 7.811, -11.684], [-2.009, 2.116, -11.588], [-10.955, 11.545, -11.444], [-0.536, 7.764, -11.107], [-6.077, 12.877, -11.182], [-3.857, 9.738, -10.453], [0.061, 1.797, -10.423], [-0.059, 5.855, -10.319], [-7.84, 9.605, -10.324], [-3.866, 5.773, -10.158], [-7.751, 13.863, -10.104], [-1.907, 1.943, -8.986], [-5.805, 9.656, -8.964], [-1.971, 9.714, -8.938], [1.864, 1.956, -8.869], [-1.962, 5.784, -8.839], [-5.807, 13.514, -8.762], [1.916, 3.907, -7.545], [-5.827, 7.756, -7.546], [-1.913, 3.828, -7.536], [-1.948, 7.767, -7.542], [-5.801, 11.546, -7.504], [-9.662, 11.632, -7.5], [-3.865, 11.607, -6.15], [-7.731, 11.606, -6.14], [-3.874, 3.871, -6.175], [-3.877, 7.737, -6.171], [-0.013, 0.002, -6.162], [-0.0, 3.873, -6.153], [-7.738, 9.673, -4.788], [-7.738, 13.542, -4.788], [-3.869, 5.804, -4.788], [-3.869, 9.673, -4.788], [0.0, 1.935, -4.788], [0.0, 5.804, -4.788], [-1.935, 9.673, -3.42], [-5.804, 9.673, -3.42], [1.935, 5.804, -3.42], [-1.935, 5.804, -3.42], [-5.804, 13.542, -3.42], [-9.673, 13.542, -3.42], [-5.804, 7.738, -2.052], [-5.804, 11.608, -2.052], [-1.935, 3.869, -2.052], [-1.935, 7.738, -2.052], [-9.673, 11.608, -2.052], [1.935, 3.869, -2.052], [-3.869, 3.869, -0.684], [-3.869, 7.738, -0.684], [0.0, 0.0, -0.684], [0.0, 3.869, -0.684], [-7.738, 7.738, -0.684], [-7.738, 11.608, -0.684], [-3.869, 5.804, 0.684], [-3.869, 9.673, 0.684], [0.0, 1.935, 0.684], [0.0, 5.804, 0.684], [-7.738, 9.673, 0.684], [-7.738, 13.542, 0.684], [1.935, 5.804, 2.052], [-1.935, 5.804, 2.052], [-5.804, 13.542, 2.052], [1.935, 1.935, 2.052], [-5.804, 5.804, 2.052], [-5.804, 9.673, 2.052], [-1.935, 3.869, 3.42], [-1.935, 7.738, 3.42], [-9.673, 11.608, 3.42], [1.935, 3.869, 3.42], [-5.804, 7.738, 3.42], [-5.804, 11.608, 3.42], [0.0, 0.0, 4.788], [0.0, 3.869, 4.788], [-7.738, 7.738, 4.788], [-7.738, 11.608, 4.788], [-3.869, 3.869, 4.788], [-3.869, 7.738, 4.788], [0.007, 1.926, 6.151], [0.0, 5.808, 6.144], [-7.736, 9.667, 6.17], [-7.738, 13.538, 6.162], [-3.892, 5.818, 6.16], [-3.867, 9.663, 6.166], [-1.941, 5.857, 7.498], [-1.931, 1.934, 7.508], [-9.674, 13.524, 7.532], [-5.794, 9.641, 7.542], [-5.808, 13.51, 7.542], [-1.947, 9.665, 7.565], [-1.942, 3.909, 8.807], [1.891, 3.866, 8.884], [-9.652, 11.577, 8.901], [-5.788, 11.562, 8.928], [-5.852, 7.73, 8.95], [-1.883, 7.735, 8.946], [-7.758, 15.433, 10.214], [-0.081, 3.962, 10.238], [-3.877, 7.657, 10.244], [-7.716, 11.526, 10.289], [-3.75, 3.867, 10.312], [-3.903, 11.619, 10.379], [-0.287, 1.945, 11.464], [-7.613, 13.51, 11.54], [-3.934, 9.571, 11.633], [-3.749, 5.791, 11.694], [1.833, 2.149, 11.898], [0.192, 5.825, 11.761], [-7.985, 9.693, 11.912], [-1.916, 9.445, 12.321], [-7.561, 7.651, 12.969], [-9.892, 10.166, 13.0], [-1.851, 6.938, 12.995], [2.073, 5.584, 13.079], [-5.724, 9.418, 13.427], [0.357, 3.42, 13.589], [-8.73, 12.304, 13.684], [-0.098, 0.248, 14.576], [-5.954, 6.28, 14.691], [-2.879, 3.257, 14.821], [-8.786, 8.994, 14.902], [-1.526, 7.594, 15.394], [-4.559, 10.431, 15.47], [-7.385, 13.34, 15.506], [1.374, 4.637, 15.514], [-7.01, 10.844, 16.328], [1.72, 2.14, 16.305], [-1.145, 5.14, 16.273], [-4.029, 7.968, 16.205], [-10.165, 10.616, 17.485], [-1.414, 1.932, 17.453], [-4.34, 4.828, 17.423], [-7.242, 7.67, 17.457], [-8.204, 12.543, 17.97], [0.538, 3.886, 17.925], [-2.389, 6.787, 17.909], [-5.283, 9.629, 17.933], [-7.867, 9.975, 18.723], [0.852, 1.303, 18.7], [-2.054, 4.216, 18.669], [-4.952, 7.095, 18.661], [-5.898, 11.932, 19.239], [2.794, 3.243, 19.239], [-0.11, 6.156, 19.185], [-3.001, 9.027, 19.21], [-9.046, 11.703, 20.394], [-0.355, 3.0, 20.337], [-3.265, 5.914, 20.351], [-6.146, 8.794, 20.371], [0.073, 0.498, 21.179], [-2.857, 3.413, 21.138], [-5.766, 6.305, 21.176], [-8.638, 9.206, 21.213], [-7.263, 13.474, 22.004], [1.437, 4.776, 21.948], [-1.497, 7.681, 21.968], [-4.383, 10.568, 22.014], [1.222, 1.63, 23.128], [-1.746, 4.547, 23.098], [-4.636, 7.423, 23.145], [-7.495, 10.339, 23.177], [3.144, 3.588, 23.643], [0.226, 6.481, 23.579], [-2.681, 9.365, 23.698], [-5.558, 12.279, 23.683], [-8.101, 12.649, 24.459], [0.554, 3.917, 24.348], [-2.376, 6.799, 24.409], [-5.242, 9.696, 24.473], [-10.034, 10.724, 24.92], [-1.357, 2.001, 24.825], [-4.256, 4.89, 24.887], [-7.169, 7.772, 24.932], [2.289, 2.765, 26.055], [-0.713, 5.586, 25.96], [-3.604, 8.379, 26.106], [-6.43, 11.44, 26.139]]}}, {"contact_face": "(001)", "contact_strains_percent": [-4.6, -4.7], "area_angstrom2": 89.8, "formula": "Al46Ni36P47Sn40", "electron_barrier_eV": 0.85, "hole_barrier_eV": 1.41, "interface_energy_J_per_m2": 1.09, "depth_of_the_deepest_atom_whose_bonding_differs_from_the_bulks_angstrom": 5.5, "k_mesh": [4, 2, 1], "largest_force_eV_per_angstrom": 0.06, "relaxation_settled": true, "thickest_mixed_layer_angstrom": 1.7, "contact_atoms": 76, "contact_atoms_over_3.6_angstrom_from_the_semiconductors": 47, "structure_from_the_learned_potential": {"lattice_angstrom": [[7.738, 0.0, 0.0], [0.0, 11.608, 0.0], [-1.965, -2.69, 35.211]], "species": ["Ni", "Ni", "Ni", "Sn", "Ni", "Sn", "Sn", "Sn", "Sn", "Sn", "Sn", "Sn", "Ni", "Ni", "Ni", "Ni", "P", "P", "P", "P", "P", "Ni", "Al", "Al", "Ni", "Al", "Al", "Al", "Al", "P", "P", "P", "P", "P", "P", "Al", "Al", "Al", "Al", "Al", "Al", "P", "P", "P", "P", "P", "P", "Al", "Al", "Al", "Al", "Al", "Al", "P", "P", "P", "P", "P", "P", "Al", "Al", "Al", "Al", "Al", "Al", "P", "P", "P", "P", "P", "P", "Al", "Al", "Al", "Al", "Al", "Al", "P", "P", "P", "P", "P", "P", "Al", "Al", "Al", "Al", "Al", "Al", "P", "P", "P", "P", "P", "P", "Al", "Al", "Al", "Al", "Al", "Al", "P", "P", "P", "P", "P", "P", "Al", "Al", "Al", "Ni", "Al", "Ni", "Ni", "Ni", "Sn", "Sn", "Sn", "Ni", "Sn", "Sn", "Ni", "Sn", "Sn", "Sn", "Ni", "Ni", "Ni", "Ni", "Sn", "Sn", "Sn", "Sn", "Sn", "Sn", "Sn", "Sn", "Ni", "Ni", "Ni", "Ni", "Ni", "Ni", "Ni", "Ni", "Sn", "Sn", "Sn", "Sn", "Sn", "Sn", "Sn", "Sn", "Ni", "Ni", "Ni", "Ni", "Sn", "Sn", "Sn", "Sn", "Sn", "Sn", "Sn", "Sn", "Ni", "Ni", "Ni", "Ni"], "cartesian_positions_angstrom": [[3.922, 1.733, -13.215], [5.793, 7.541, -13.252], [1.998, 7.534, -13.24], [3.894, 5.765, -13.088], [0.025, 1.771, -12.858], [0.019, 5.889, -12.954], [5.75, 0.058, -12.754], [2.079, 0.072, -12.718], [0.024, 8.913, -12.355], [2.18, 3.115, -11.997], [5.643, 3.12, -11.895], [3.905, 8.488, -11.803], [0.044, 11.308, -11.267], [5.792, 5.63, -11.315], [2.003, 5.599, -11.312], [3.968, 0.985, -10.83], [7.662, 1.801, -10.528], [3.894, 6.308, -10.276], [3.911, 10.439, -10.153], [0.018, 5.531, -10.217], [0.034, 9.559, -9.903], [1.075, 3.558, -9.748], [5.56, 1.772, -9.12], [2.443, 1.712, -9.129], [0.038, 7.386, -8.941], [2.071, 9.795, -8.789], [2.041, 5.825, -8.827], [5.751, 5.776, -8.838], [5.735, 9.779, -8.784], [1.937, 3.792, -7.62], [5.761, 3.761, -7.64], [5.789, 7.761, -7.525], [1.96, 7.796, -7.505], [1.955, 0.096, -7.46], [5.841, 0.079, -7.454], [3.894, 0.015, -6.128], [3.873, 3.843, -6.205], [3.879, 7.725, -6.116], [0.022, 0.028, -6.125], [-0.02, 3.844, -6.223], [-0.001, 7.743, -6.142], [3.869, 1.935, -4.788], [3.869, 5.804, -4.788], [3.869, 9.673, -4.788], [0.0, 1.935, -4.788], [0.0, 5.804, -4.788], [0.0, 9.673, -4.788], [5.804, 9.673, -3.42], [5.804, 1.935, -3.42], [5.804, 5.804, -3.42], [1.935, 9.673, -3.42], [1.935, 1.935, -3.42], [1.935, 5.804, -3.42], [5.804, 11.608, -2.052], [5.804, 3.869, -2.052], [5.804, 7.738, -2.052], [1.935, 11.608, -2.052], [1.935, 3.869, -2.052], [1.935, 7.738, -2.052], [0.0, 7.738, -0.684], [0.0, 0.0, -0.684], [0.0, 3.869, -0.684], [3.869, 7.738, -0.684], [3.869, 0.0, -0.684], [3.869, 3.869, -0.684], [0.0, 9.673, 0.684], [0.0, 1.935, 0.684], [0.0, 5.804, 0.684], [3.869, 9.673, 0.684], [3.869, 1.935, 0.684], [3.869, 5.804, 0.684], [1.935, 5.804, 2.052], [1.935, 9.673, 2.052], [1.935, 1.935, 2.052], [5.804, 5.804, 2.052], [5.804, 9.673, 2.052], [5.804, 1.935, 2.052], [1.935, 7.738, 3.42], [1.935, 11.608, 3.42], [1.935, 3.869, 3.42], [5.804, 7.738, 3.42], [5.804, 11.608, 3.42], [5.804, 3.869, 3.42], [3.869, 3.869, 4.788], [3.869, 7.738, 4.788], [3.869, 0.0, 4.788], [7.738, 3.869, 4.788], [7.738, 7.738, 4.788], [7.738, 0.0, 4.788], [3.869, 5.826, 6.201], [3.87, 9.664, 6.206], [3.902, 1.92, 6.137], [7.731, 5.82, 6.18], [7.716, 9.664, 6.144], [7.753, 1.931, 6.111], [1.95, 1.979, 7.442], [5.849, 1.902, 7.488], [1.889, 9.642, 7.534], [1.919, 5.872, 7.567], [5.812, 5.857, 7.59], [5.834, 9.649, 7.585], [1.654, 0.046, 8.788], [5.819, 3.835, 8.824], [1.92, 3.87, 8.826], [5.924, 11.609, 8.907], [6.001, 7.761, 9.04], [1.686, 7.768, 9.062], [3.862, 8.237, 9.724], [3.797, 0.442, 9.849], [3.868, 3.538, 10.117], [2.218, 10.019, 10.169], [7.74, 3.483, 10.162], [7.719, 0.094, 10.257], [5.745, 7.784, 11.357], [1.946, 7.797, 11.369], [7.725, 6.063, 11.464], [3.863, 5.962, 11.584], [7.686, 9.431, 11.631], [3.853, 1.954, 11.838], [5.845, 0.464, 11.933], [1.9, 0.396, 11.971], [0.018, 2.053, 12.024], [3.894, 9.457, 12.204], [5.788, 3.536, 12.543], [1.952, 3.551, 12.544], [1.906, 5.895, 13.264], [5.821, 5.874, 13.279], [7.729, 11.453, 13.522], [3.895, 11.579, 13.53], [1.818, 8.201, 14.082], [5.914, 8.167, 14.133], [3.866, 2.254, 14.525], [7.743, 2.202, 14.57], [5.793, 11.183, 15.159], [7.742, 5.5, 14.922], [1.954, 11.194, 15.153], [3.86, 5.53, 14.894], [5.797, 3.823, 15.214], [7.745, 9.528, 15.254], [1.942, 3.821, 15.222], [3.862, 9.462, 15.078], [5.789, 9.259, 16.943], [7.736, 3.456, 16.877], [1.95, 9.309, 16.973], [3.872, 3.448, 16.886], [5.808, 1.766, 17.089], [7.74, 7.569, 16.977], [1.934, 1.758, 17.113], [3.864, 7.59, 16.936], [5.796, 5.009, 17.601], [7.702, 10.716, 17.77], [1.939, 4.978, 17.613], [3.91, 10.711, 17.79], [5.795, 7.231, 18.659], [7.704, 1.368, 18.731], [1.939, 7.221, 18.617], [3.91, 1.374, 18.724], [5.812, 9.395, 19.824], [7.702, 3.668, 19.558], [1.931, 9.425, 19.699], [3.902, 3.669, 19.562], [5.801, 0.994, 20.449], [7.791, 6.874, 20.335], [1.945, 0.955, 20.264], [3.814, 6.871, 20.326], [5.804, 5.195, 20.322], [7.698, 10.922, 20.514], [1.929, 5.108, 20.275], [3.914, 10.916, 20.491]]}, "structure_relaxed_in_r2scan": {"lattice_angstrom": [[7.738, 0.0, 0.0], [0.0, 11.608, 0.0], [-1.96, -2.719, 35.206]], "species": ["Ni", "Ni", "Ni", "Sn", "Ni", "Sn", "Sn", "Sn", "Sn", "Sn", "Sn", "Sn", "Ni", "Ni", "Ni", "Ni", "P", "P", "P", "P", "P", "Ni", "Al", "Al", "Ni", "Al", "Al", "Al", "Al", "P", "P", "P", "P", "P", "P", "Al", "Al", "Al", "Al", "Al", "Al", "P", "P", "P", "P", "P", "P", "Al", "Al", "Al", "Al", "Al", "Al", "P", "P", "P", "P", "P", "P", "Al", "Al", "Al", "Al", "Al", "Al", "P", "P", "P", "P", "P", "P", "Al", "Al", "Al", "Al", "Al", "Al", "P", "P", "P", "P", "P", "P", "Al", "Al", "Al", "Al", "Al", "Al", "P", "P", "P", "P", "P", "P", "Al", "Al", "Al", "Al", "Al", "Al", "P", "P", "P", "P", "P", "P", "Al", "Al", "Al", "Ni", "Al", "Ni", "Ni", "Ni", "Sn", "Sn", "Sn", "Ni", "Sn", "Sn", "Ni", "Sn", "Sn", "Sn", "Ni", "Ni", "Ni", "Ni", "Sn", "Sn", "Sn", "Sn", "Sn", "Sn", "Sn", "Sn", "Ni", "Ni", "Ni", "Ni", "Ni", "Ni", "Ni", "Ni", "Sn", "Sn", "Sn", "Sn", "Sn", "Sn", "Sn", "Sn", "Ni", "Ni", "Ni", "Ni", "Sn", "Sn", "Sn", "Sn", "Sn", "Sn", "Sn", "Sn", "Ni", "Ni", "Ni", "Ni"], "cartesian_positions_angstrom": [[3.922, 1.719, -13.218], [5.779, 7.535, -13.233], [2.001, 7.526, -13.223], [3.889, 5.761, -13.097], [0.016, 1.777, -12.849], [0.011, 5.905, -12.93], [5.758, 0.058, -12.759], [2.066, 0.067, -12.706], [0.019, 8.899, -12.335], [2.196, 3.095, -11.991], [5.611, 3.095, -11.855], [3.898, 8.479, -11.777], [0.032, 11.33, -11.243], [5.773, 5.615, -11.288], [1.995, 5.603, -11.297], [3.974, 1.001, -10.81], [7.669, 1.836, -10.547], [3.888, 6.314, -10.285], [3.908, 10.455, -10.169], [0.01, 5.525, -10.213], [0.031, 9.528, -9.908], [1.076, 3.566, -9.786], [5.548, 1.805, -9.114], [2.462, 1.746, -9.114], [0.038, 7.316, -8.878], [2.077, 9.804, -8.806], [2.037, 5.814, -8.823], [5.755, 5.774, -8.831], [5.726, 9.789, -8.799], [1.936, 3.784, -7.624], [5.758, 3.766, -7.622], [5.784, 7.778, -7.537], [1.97, 7.809, -7.526], [1.958, 0.101, -7.47], [5.84, 0.091, -7.467], [3.894, 0.013, -6.135], [3.866, 3.849, -6.202], [3.878, 7.721, -6.121], [0.022, 0.027, -6.133], [-0.022, 3.845, -6.224], [0.003, 7.744, -6.153], [3.869, 1.935, -4.788], [3.869, 5.804, -4.788], [3.869, 9.673, -4.788], [0.0, 1.935, -4.788], [0.0, 5.804, -4.788], [0.0, 9.673, -4.788], [5.804, 9.673, -3.42], [5.804, 1.935, -3.42], [5.804, 5.804, -3.42], [1.935, 9.673, -3.42], [1.935, 1.935, -3.42], [1.935, 5.804, -3.42], [5.804, 11.608, -2.052], [5.804, 3.869, -2.052], [5.804, 7.738, -2.052], [1.935, 11.608, -2.052], [1.935, 3.869, -2.052], [1.935, 7.738, -2.052], [0.0, 7.738, -0.684], [0.0, 0.0, -0.684], [0.0, 3.869, -0.684], [3.869, 7.738, -0.684], [3.869, 0.0, -0.684], [3.869, 3.869, -0.684], [0.0, 9.673, 0.684], [0.0, 1.935, 0.684], [0.0, 5.804, 0.684], [3.869, 9.673, 0.684], [3.869, 1.935, 0.684], [3.869, 5.804, 0.684], [1.935, 5.804, 2.052], [1.935, 9.673, 2.052], [1.935, 1.935, 2.052], [5.804, 5.804, 2.052], [5.804, 9.673, 2.052], [5.804, 1.935, 2.052], [1.935, 7.738, 3.42], [1.935, 11.608, 3.42], [1.935, 3.869, 3.42], [5.804, 7.738, 3.42], [5.804, 11.608, 3.42], [5.804, 3.869, 3.42], [3.869, 3.869, 4.788], [3.869, 7.738, 4.788], [3.869, 0.0, 4.788], [7.738, 3.869, 4.788], [7.738, 7.738, 4.788], [7.738, 0.0, 4.788], [3.872, 5.826, 6.19], [3.869, 9.666, 6.204], [3.904, 1.918, 6.146], [7.733, 5.822, 6.172], [7.716, 9.662, 6.147], [7.754, 1.928, 6.118], [1.949, 1.974, 7.455], [5.853, 1.894, 7.509], [1.887, 9.644, 7.539], [1.923, 5.882, 7.56], [5.813, 5.867, 7.586], [5.832, 9.646, 7.595], [1.656, 0.033, 8.813], [5.824, 3.846, 8.814], [1.919, 3.881, 8.811], [5.915, 11.591, 8.932], [6.006, 7.764, 9.048], [1.69, 7.766, 9.072], [3.868, 8.214, 9.767], [3.79, 0.503, 9.837], [3.866, 3.573, 10.111], [2.214, 9.998, 10.183], [7.744, 3.547, 10.169], [7.718, 0.067, 10.289], [5.752, 7.786, 11.378], [1.959, 7.8, 11.394], [7.721, 6.084, 11.462], [3.874, 5.96, 11.604], [7.691, 9.413, 11.654], [3.85, 1.968, 11.824], [5.831, 0.466, 11.932], [1.913, 0.41, 11.953], [0.012, 2.07, 12.008], [3.912, 9.471, 12.229], [5.78, 3.541, 12.536], [1.952, 3.564, 12.54], [1.907, 5.905, 13.265], [5.828, 5.868, 13.291], [7.739, 11.49, 13.481], [3.888, 11.608, 13.527], [1.841, 8.202, 14.12], [5.905, 8.163, 14.149], [3.864, 2.287, 14.494], [7.74, 2.238, 14.542], [5.811, 11.222, 15.125], [7.747, 5.514, 14.932], [1.949, 11.215, 15.141], [3.858, 5.547, 14.904], [5.792, 3.864, 15.224], [7.747, 9.559, 15.193], [1.942, 3.853, 15.225], [3.87, 9.504, 15.064], [5.798, 9.226, 16.856], [7.739, 3.428, 16.874], [1.943, 9.275, 16.933], [3.867, 3.412, 16.888], [5.817, 1.75, 17.05], [7.741, 7.56, 16.97], [1.925, 1.739, 17.09], [3.866, 7.578, 16.934], [5.796, 4.986, 17.62], [7.691, 10.691, 17.77], [1.94, 4.953, 17.629], [3.921, 10.676, 17.776], [5.796, 7.22, 18.662], [7.693, 1.361, 18.733], [1.94, 7.2, 18.608], [3.924, 1.362, 18.697], [5.815, 9.391, 19.83], [7.69, 3.668, 19.566], [1.921, 9.421, 19.668], [3.916, 3.662, 19.574], [5.8, 0.986, 20.49], [7.798, 6.859, 20.349], [1.952, 0.952, 20.264], [3.81, 6.857, 20.338], [5.804, 5.206, 20.353], [7.707, 10.921, 20.512], [1.931, 5.106, 20.284], [3.905, 10.913, 20.466]]}}], "notes_on_the_results": {"notes": ["in cell 2 the two interfaces together are rich in the semiconductor's anions, as the search could choose among a face's endings and add atoms; a real contact with fewer to draw on could have another barrier", "in 1 of its 3 cells the two crystals have mixed, so the interface isn't abrupt: the barrier there is that of the mixed layer found, and not of the contact's own crystal and face, and the interface energy includes the heat of that reaction, as far as this thin cell and short search let it go", "the search could add or remove atoms at the chemical potentials given, as if from a reservoir, and the interface energy includes what that gained; had the two crystals been their only source, with pure elements left over, the same cells would give 1.38 J/m², or less if those elements reacted in turn"]}, "run_times": ["structure search with the learned potential PET-MAD, 3 runs (143 to 188 atoms): 914 to 1,061 s each on 16 vCPUs (AMD EPYC).", "r²SCAN relaxation in our DFT code, 3 runs (143 to 188 atoms): 156 to 243 s each on 16 vCPUs (AMD EPYC).", "r²SCAN single point in our DFT code (143 atoms): 1,085 s on 16 vCPUs (AMD EPYC).", "r²SCAN single point in our DFT code, 2 runs (169 to 188 atoms): 125 to 368 s each on 16 vCPUs (AMD EPYC, Intel Xeon)."]}